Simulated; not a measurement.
{"formula": "MoO3", "space_group": "Pna2_1", "property": "Bader charges", "method": {"name": "r²SCAN, with Bader's analysis of the density", "program": "our DFT code", "known_error": "In our tests on over 100 crystals, our DFT code's and VASP's mean charges of an element differed by 0.01 e in the median, and by about 0.3 e at most, in perchlorates, where our DFT code's match a calculation with all the electrons."}, "notes": ["Sites are numbered by element in the order of the structure's list, and are given only where an element's atoms differ by 0.05 e or more.", "A Bader charge is not an oxidation state: in a salt it's usually smaller, and in an alloy it also counts how the atoms share the space.", "Our own script averages the atoms' charges, and gives any maximum of the density on a bond between two like atoms of a non-metal or metalloid to those atoms.", "The remaining notes are on the crystal's structure and ground state.", "The gap in r²SCAN is typically 20 to 30% too narrow, by our tests."], "structure": {"cell": {"a": 5.587, "b": 5.423, "c": 7.164}, "sites": [["Mo", "4a", 0.0834, 0.006, 0], ["O", "4a", 0.0083, 0.9309, 0.2479], ["O", "4a", 0.1987, 0.2867, 0.4594], ["O", "4a", 0.2512, 0.7711, 0.5362]], "relaxed_in": "r²SCAN", "starting_structure": "a calculated one from the Alexandria database"}, "values": {"mean_charges_e": {"Mo": 2.87, "O": -0.96}, "charges_of_unlike_sites_e": {"O1": -1.03, "O2": -0.92, "O3": -0.92}, "mean_basin_volumes_Å3": {"Mo": 9.1, "O": 14.8}}, "ground_state": {"method": "r²SCAN", "program": "our DFT code", "energy_above_hull_meV_per_atom": 0, "magnetic_order": "none"}, "run_times": {"this_property": ["Our DFT code, r²SCAN single point with Bader charges (16 atoms, 200 k-points): 30 s on 4 vCPUs (AMD EPYC)."]}}